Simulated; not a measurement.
{"formula": "CaMn2P2", "space_group": "I4/mmm", "property": "phonon spectrum", "method": {"name": "harmonic phonons by finite displacements in r²SCAN", "program": "Our DFT code for the forces and phonopy 4.13 for the interpolation, with our own scripts for the force constants and sums", "known_error": "In our tests of r²SCAN, 11 of 136 crystals with a measured structure had an imaginary mode, and in 7 crystals whose lowest mode was at 20i to 73i cm⁻¹, VASP's lay within 9 cm⁻¹ of it."}, "notes": ["The force constants are from frozen waves at 4 distinct wavevectors, on a superlattice that is at least 7 Å across. The softest waves were calculated again with more k-points.", "The zone's boundary is listed only where a wave doubles the cell.", "The dispersion's lines are in the reciprocal axes of the conventional cell, and run from Γ up to the wave that doubles the primitive cell. A point with * is interpolated, which is least sure for the lowest branches, and can make a real mode imaginary. On a superlattice under 10 Å across, a low mode with * can be off by half or more, as one was in our test of HfVGe. Without the LO–TO splitting, its longitudinal modes may be too low at ζ = 0, and any interpolated point is less sure.", "A negative frequency is an imaginary one.", "Wavevectors q are in the reciprocal axes of the conventional cell.", "The remaining notes are on the crystal's structure and ground state.", "r²SCAN can choose the wrong magnetic order, or give one to a crystal that really has none."], "caution": "Some of these results are doubtful; see the notes after them.", "values": {"has_imaginary_modes": true, "most_imaginary_frequency_cm-1": -14, "most_imaginary_at": "q = (0, 0, 1)", "highest_frequency_cm-1": 350, "optical_frequencies_at_gamma_cm-1": [90, 90, 142, 163, 163, 167, 294, 298, 298, 303, 303, 318], "frequencies_at_zone_boundary_cm-1": {"q = (0, 0, 1)": [-14, -14, 77, 77, 99, 150, 167, 167, 178, 257, 299, 299, 305, 305, 350], "q = (1/2, 0, 1/2)": [76, 97, 100, 117, 129, 136, 164, 202, 208, 274, 284, 296, 300, 307, 326], "q = (1/2, 1/2, 0)": [93, 102, 110, 138, 146, 165, 169, 173, 192, 262, 269, 305, 307, 312, 338]}, "dispersion_cm-1": {"(ζ, 0, 0)": {"ζ = 0": [0, 0, 0, 90, 90, 142, 163, 163, 167, 294, 298, 298, 303, 303, 318], "ζ = 1/4*": [42, 63, 96, 97, 127, 131, 156, 180, 190, 281, 297, 298, 300, 310, 315], "ζ = 1/2*": [76, 95, 104, 116, 129, 136, 165, 204, 206, 270, 289, 296, 300, 308, 325], "ζ = 3/4*": [74, 77, 87, 90, 135, 139, 160, 185, 192, 250, 297, 301, 303, 306, 340], "ζ = 1": [-14, -14, 77, 77, 99, 150, 167, 167, 178, 257, 299, 299, 305, 305, 350]}, "(ζ, ζ, 0)": {"ζ = 0": [0, 0, 0, 90, 90, 142, 163, 163, 167, 294, 298, 298, 303, 303, 318], "ζ = 1/8*": [25, 54, 77, 96, 105, 136, 169, 172, 172, 282, 297, 300, 305, 310, 314], "ζ = 1/4*": [57, 80, 119, 120, 122, 148, 176, 177, 182, 271, 282, 303, 304, 310, 322], "ζ = 3/8*": [88, 90, 113, 134, 140, 173, 175, 177, 181, 265, 272, 303, 305, 312, 333], "ζ = 1/2": [93, 102, 110, 138, 146, 165, 169, 173, 192, 262, 269, 305, 307, 312, 338]}, "(0, 0, ζ)": {"ζ = 0": [0, 0, 0, 90, 90, 142, 163, 163, 167, 294, 298, 298, 303, 303, 318], "ζ = 1/4*": [-5, -5, 34, 88, 88, 145, 164, 164, 169, 284, 298, 298, 303, 303, 327], "ζ = 1/2*": [-10, -10, 65, 83, 83, 149, 165, 165, 173, 270, 298, 298, 304, 304, 339], "ζ = 3/4*": [-13, -13, 79, 79, 89, 151, 166, 166, 177, 260, 298, 298, 304, 304, 347], "ζ = 1": [-14, -14, 77, 77, 99, 150, 167, 167, 178, 257, 299, 299, 305, 305, 350]}}, "density_of_states": {"bin_width_cm-1": 20, "percent_of_modes": [0, 1, 1, 5, 10, 8, 7, 8, 10, 8, 2, 0, 2, 7, 7, 18, 6, 0], "percent_imaginary": "<0.1"}, "mean_frequency_cm-1": null, "zero_point_energy_meV_per_atom": null, "vibrational_entropy_J_per_K_mol_atoms": null, "isochoric_heat_capacity_J_per_K_mol_atoms": null}, "structure": {"cell": {"a": 3.898, "c": 12.03}, "sites": [["Ca", "2a", 0, 0, 0], ["Mn", "4d", 0, 0.5, 0.25], ["P", "4e", 0, 0, 0.3664]], "relaxed_in": "r²SCAN", "starting_structure": "a calculated one from the Open Quantum Materials Database"}, "ground_state": {"method": "r²SCAN", "program": "our DFT code", "energy_above_hull_meV_per_atom": 68, "magnetic_order": "antiferromagnetic"}, "notes_on_the_results": {"notes": ["With so small a gap the electrons are smeared by 0.15 eV, as a metal's are, which can put some of them across it.", "The band gap in r²SCAN is too small for Born charges, so the LO–TO splitting is left out near Γ, and the top of each band of modes may be too low. So may the highest frequency, and any gap between the bands may be too wide or not be real.", "There are imaginary modes at 1 of the 4 wavevectors that were calculated. The lowest calculated mode is 14i cm⁻¹ at the zone-boundary point q = (0, 0, 1). It has 64% of its kinetic energy on Mn and 36% on P, and moves the atoms mostly perpendicular to c. So the crystal would probably distort at 0 K, unless zero-point motion prevents it. Heat can make such a structure stable, which harmonic phonons can't show.", "The sums over the modes don't count as values, since they need every mode to be real. With every imaginary mode taken as a real one of the same size, the sums over the zone give a mean frequency of 199 cm⁻¹, a zero-point energy of 36.9 meV per atom, and at 298 K an entropy of 30.2 and a heat capacity of 22.8 J/(K·mol of atoms). The lowest gap in the spectrum runs from 208 to 247 cm⁻¹.", "The forces are those of its calculated antiferromagnetic order at 0 K.", "The remaining notes are on the crystal's structure and ground state.", "The crystal lies 68 meV per atom above another structure of this formula, one from the Materials Project in space group P-3m1.", "Calculated moments can open a gap as narrow as this crystal's in one that is really a metal, as r²SCAN's do in TaSe₂, though a real gap may also be wider."]}, "run_times": {"this_property": ["Our DFT code, r²SCAN single point (5 atoms, 1,024 k-points, spin-polarised): 23 s on 4 vCPUs (AMD EPYC).", "Our DFT code, r²SCAN single point, 20 runs (spin-polarised): from 19 s (5 atoms, 2,304 k-points) to 2.1 min (10 atoms, 1,152 k-points) on 16 vCPUs (AMD EPYC), summing to 17 min.", "phonopy, phonon spectrum and thermal properties from given force constants (5 atoms): 3 s on 4 vCPUs (AMD EPYC).", "phonopy, phonon density of states from given force constants (5 atoms): 2 s on 4 vCPUs (AMD EPYC).", "phonopy, phonon dispersion from given force constants (5 atoms): 2 s on 4 vCPUs (AMD EPYC).", "Together these used 4.5 vCPU-hours."]}}